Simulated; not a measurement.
{"film": "TiSi2", "face": "C49-TiSi₂(021)", "precursor": "Ti(N(CH3)2)4", "co_reactants": ["Si2Cl6", "H2"], "about": "A calculated cycle of thermal atomic layer deposition (ALD), in growth on one face of the film itself, so it says nothing of nucleation on another material. Its values are calculated, and use a measurement only where they say so. The precursor and the process may never have been tried, and volatility wasn't calculated. * marks an adsorbed species, (g) a gas and (s) a solid. Formulas show which atoms are joined, and no multiple bonds.", "caveat": "In rev-vdW-DF2's tests of this slab with Cl, CO and an adatom, a finer k-mesh than the energies' moved an energy of adsorption by up to 0.010 eV (0.7%), a wider cell (where the site was the same) by 0.01 eV (0.8%), and more held layers by 0.04 eV (3.3%), where the percentages are of those energies' mean size. By rev-vdW-DF2's static energies this ending would take up more Si even at the film's Si-poor limit, so a lone fragment here binds to a face that would probably be partly covered. The solid TiSi2 of a cycle's reactions is the usual form, against which this one's static energy is -0.015 eV an atom in rev-vdW-DF2. The film is taken to be this form of the crystal, though it may grow in another, or be amorphous.", "series": ["Thermal ALD on C49-TiSi₂(021) with Si2Cl6 and then H2, in which the metal's precursor changes", "Thermal ALD on C49-TiSi₂(021) from Ti(N(CH3)2)4, in which the co-reactant changes", "Thermal ALD from Ti(N(CH3)2)4 and Si2Cl6 and then H2, in which the film or its face changes"], "conditions": "Ti(N(CH3)2)4 at 10 Pa for 2 s, then Si2Cl6 at 100 Pa for 10 s, then H2 at 100 Pa for 10 s, each followed by 5 s in vacuum.", "method": {"slab": "The slab was cut from the crystal at rev-vdW-DF2's lattice (a = 3.537, b = 13.585, c = 3.572 Å), and is 8.6 Å thick, with its lowest 56% of atoms held and Si outermost. In rev-vdW-DF2 it had the lowest surface energy, by only 0.1%, of 34 endings of 9 low-index faces that aren't polar, each in its smallest cell, at chemical potentials midway between those of the film's equilibria with its two neighbouring solids.", "dft": "Plane-wave PAW DFT in our DFT code. Each adsorbed fragment and each step was calculated alone on a slab about 11 to 14 Å wide. Learned potentials proposed poses and paths, and rev-vdW-DF2 gave the structures and the adsorbates' harmonic vibrations. r²SCAN+rVV10, optB88-vdW and RPBE are single points on those. optB88-vdW is close kin to rev-vdW-DF2, so their agreement shows little. RPBE has no dispersion, and can leave a molecule unbound on those structures, which acts as a false barrier to its landing, so its kinetics means little for bulky precursors.", "network": "The steps were listed by rule: the loss of each ligand, the scissions of small fragments, chosen transfers of H and of ligands, and the ways to volatile products. A step outside that list may be faster. A metal complex or silane that any of our cycles doses is taken only in the pose in which it lands, even where a step makes it on the face. Some have a form that is lower by 0.2 to about 2 eV, so such a step can be far too slow. A larger ligand breaks down only by the one or two routes that a rough search with the learned potential PET-MAD found easiest, and takes H in one order. That choice matters: for one Ru precursor, adding other cycles' carbon fragments cut the growth 7 to 600 times, and the precursor's own deposition thousands of times.", "rates": "Harmonic transition-state theory, on the adsorbates' own modes less a saddle's lowest, with those under 50 cm⁻¹ raised to that, and ideal gases with their full entropy. There's no tunnelling, and equivalent paths count once. Diffusion and a molecule's landing in its adsorbed state are assumed to have no barrier. An atom joins or leaves a solid, with no barrier, as a bare adatom. On a flat face a lone one usually lies well above the solid, so the last ligand may leave more easily at a real step or island. A metal atom can also do so with one of the face's O, as at a kink, and in a further run with one halogen. Either can give etching, which may or may not be real. Where DFT's layers of a compound film's own elements, or of Al or Zn, gather into islands, atoms also pass straight between those and the solids, which can speed etching as well as growth, though a step's values are a lone adatom's. Other atoms first have to leave theirs.", "simulation": "Our own mean-field rate equations, with 15 sites a nm² and nothing fitted to measurements, ran from the clean face for up to 100 cycles. Residues can go on building up for thousands, so even a growth that isn't marked as still changing may later fall, or stop. By-products never return, one with a metal, Si or B but no C or H leaves no faster than its vapour pressure in that functional allows (where it isn't also a reactant, and the calculated solids and 100 Pa of O2 can make it up; RPBE's is often many powers of ten above the others', and can give false etching), and the face keeps its structure. In a cycle, residues stay on top and block the face, and a solid that their chemical potentials favour is only noted. The precursor was also run by itself, on the steps that all its cycles on this face share, and once more with its metal's carbides, nitrides, oxides and phosphides free to grow and one atomic layer of the film within reach. Any carbon of its own can also become graphite, with no barrier, in a third such run, and in no other. In those three its own O, and its N except on a nitride, are crowded as its other fragments are. No other solid has a surface of its own, so the model can miss the growth of an oxide that ends a real window. The cycles ended sooner only where they repeated exactly, or were very slow to integrate. Any others are marked as still changing if their deposit varied by over 5% plus 0.005 atoms a nm² in the last 30, unless they swing. A swing's mean can depend on the time steps. The metal and each calculated compound of the film's two elements can grow, with no barrier to nucleation or to mixing, though a bare metal atom reaches a compound only through its pure solid, and one atomic layer of the earlier film can react in each cycle, or in the whole of a reactant's run by itself. Many windows rest on that depth. Si or B that nothing takes up stays adsorbed, so its dose limits itself by assumption. Bare foreign adatoms that are under 1e-20 a site name no solid, unless the face also holds islands of them, or bare carbon chains.", "crowding": "A fragment's binding weakens as in DFT's layers of it, or of one with the same two or more atoms other than H, and steeply beyond the densest, which a small cell can make too sharp for a large ligand. Any other, and NH3, is raised by the layer's spreading pressure times its van der Waals footprint, and if it's volatile by at most its binding. Any attraction in DFT's layers is left out, unless single atoms gather into islands. A gas with a calculated vapour pressure counts as volatile above 1e-4 Pa, a sharp switch that can itself start or stop the growth. Only this cycle's own layers lend their curves, so another cycle on this face may crowd the same fragment differently. A molecule that may lie on top of the layer takes almost no room, so one that evaporates slowly can pile up past a layer. A metal complex's saddle is raised as its reactants are, and any other by the mean of its two sides. There are no hydrogen bonds between unlike species, so NH3 and H2O are hindered too much. In 5678 of our rev-vdW-DF2 calculations of a fragment or a saddle in a layer of another, made after this rule was chosen, the mean rise was 0.52 eV, and 0.80 eV by this rule, whose mean error was 0.50 eV (77% of the rises' mean size). 40% of those layers were of O, CO, Cl or F, and 75% on pure metals. A full layer can jam, since a step's products need their whole size in it, which can give a false lack of growth. Growth can be very sensitive to those sizes: making one residue 7% smaller cut one cycle's a hundredfold, and giving fragments that differ only in H their own sizes, in place of one, moved some onsets by over 200 K, in several functionals alike. The model also assumes that H crowds only H, that bare metal atoms crowd only each other, that a co-reactant's own O, N, halogen, Si, B, Al or Zn species crowd only each other (but for O beside a halide or oxide precursor), and that all the rest crowd each other. In DFT's layers those groups do crowd each other. The assumption stands in for a real layer's defects and for reactions on top of it, so the groups' amounts can add up to more than a real face holds. One further run has a single group. Where a layer was calculated in two cells, and its lone fragment binds more strongly in the wider one than in the narrower, that gain is left out, as is any smaller repulsion."}, "checks_against_measurements": ["This model missed our pass mark against published processes (70% of each outcome right, and temperatures within 50 K, better than guessing their median and 75% in order). So did an earlier version, whose cases guided its changes. It ran at its own doses, on flat faces, and is fitted to no case, but wasn't built blind to any. Growth counted, self-limited or not, at any temperature that the paper tried, unless one foreign solid stayed favoured. The figures are rev-vdW-DF2's. Its new cases are too few for a pass. Of 6 processes that grew the metal, it grew it in 3, but all of those are just old cases with one more dose. In 6 that grew an oxide or a nitride, it grew no metal, but nothing else either. For 7 precursors, its temperatures of decomposition were a mean 219 K from the published ones (42% of the absolute temperature; +162 K with its sign), or 120 K (23%; +40 K) if their carbon can become graphite, against 85 K for guessing their median. Many of the published ones are only upper bounds, and one is disputed. On the old cases, which are no test of the changes, it grew the metal in 19 of the 24 that did (RPBE in 4, and rev-vdW-DF2 in 2 if every adsorbate crowds every other), and wrongly in 3 of the 11 that didn't. It was off by 78 K (16%; +58 K) in 18 lowest reported temperatures of growth, against 47 K for guessing, and by 267 K (50%; +255 K) in 8 of decomposition, or 126 K (24%; +37 K) with graphite, against 86 K. Temperatures outside 50 to 650 °C count as those ends, and without graphite 9 of the 15 precursors didn't decompose below 650 °C. Most of the processes that grew the metal burn the ligands of Ru, Rh or Ir, and none confirms the model's growth from a chloride, or of a silicide or an aluminide.", "The model also missed our pass mark on published processes for Co, Cu, Ni, Pt, W and four nitrides, with no silicide or aluminide among them. They were listed beforehand, but the model was then changed after runs on closely related cycles, and a few weren't calculated. In rev-vdW-DF2 it grew the metal in 13 of 15 that did (7 if every adsorbate crowds every other, and 4 in RPBE), though two of those were only a Cu precursor's own decomposition. The count stayed at 13 until more of nitrogen's steps were added, which made it 14, but that came after these results had been seen, so the gain is no test. It grew the metal in just 2 of 12 more that had been set aside as poorer tests. It grew a conducting nitride in 2 of 10 that did, and only from 450 °C. Of 28 that gave an oxide, another nitride or nothing, it wrongly grew the conductor in 11 (4 with that crowding), and nothing in 14. With O₂ or O₃ as the only co-reactant, all 12 processes of Co, Cu, Ni and W really gave oxides, but it gave the metal in 7. It was off by a mean 122 K (23% of the absolute temperature; +89 K with its sign) in 11 lowest reported temperatures of growth, most of all on the nitrides, against 79 K for guessing their median. In 11 temperatures of decomposition, many only bounds and none on Cu or Ni, it was off by 264 K (51%; +264 K), or 135 K (26%; +84 K) with graphite, against 66 K. Those figures count as 650 °C the 2 that didn't grow below that, and the 7 that didn't decompose (1 with graphite).", "Against the tabulated enthalpies of 26 whole reactions of 12 precursors (halides, carbonyls and RuO₄), for each molecule of precursor, the mean absolute error was 1.57 eV (47% of the mean size) in rev-vdW-DF2, 1.59 (47%) in r²SCAN+rVV10, 1.94 (57%) in optB88-vdW and 1.76 (52%) in RPBE. Every one was too far uphill in every method, so the methods' spread doesn't show this error. VASP repeated three of them in all but RPBE, and was a further 0.05 to 0.36 eV uphill (2% to 13% of the error). In rev-vdW-DF2, 93 differences between them of over 0.3 eV (5.1 on average) were 15% off, and 95% had the right sign. So rev-vdW-DF2 missed our pass mark (0.5 eV and 15%). For 3 that burn two precursors' ligands, the mean absolute error was 5.53 eV (8.9% of the mean size) in rev-vdW-DF2, 4.46 (7.1%) in r²SCAN+rVV10, 5.67 (9.1%) in optB88-vdW and 4.88 (7.8%) in RPBE. So rev-vdW-DF2 missed our pass mark (the same).", "Against 15 barriers of small molecules on Ru, Rh, Ir and NiAl, derived from measurements (three are those of functionals that match molecular beams, one of them RPBE), the mean absolute error was 0.41 eV (46% of the mean size) in rev-vdW-DF2, 0.50 (55%) in r²SCAN+rVV10, 0.35 (39%) in optB88-vdW and 0.16 (18%) in RPBE. On average rev-vdW-DF2 put the 7 from the gas 0.56 eV (77%) too low, the 5 splittings on the surface 0.29 eV (31%) too low and the 3 recombinations 0.28 eV (22%) too high. In rev-vdW-DF2, 29 differences between them of over 0.2 eV (0.87 on average) were 58% off, and 86% had the right sign. So rev-vdW-DF2 missed our pass mark (0.2 eV and 25%, with differences under 50% off and 85% right in sign). RPBE met it. Trends between faces are barely tested. No measured case had a halogen, a precursor or a large ligand, or was on Mo or a silicide.", "Against 9 binding energies of H, O and small molecules on Ru, Rh and Ir, derived from measurements, the mean absolute error was 0.33 eV (29% of the mean size) in rev-vdW-DF2, 0.49 (43%) in r²SCAN+rVV10, 0.33 (29%) in optB88-vdW and 0.29 (25%) in RPBE. In rev-vdW-DF2, all of them were too strong. RPBE's error is mostly that of NH₃ and two alkanes, which it binds too weakly or not at all. In rev-vdW-DF2, 7 differences between them of over 0.2 eV (0.61 on average) were 25% off, and 100% had the right sign. So rev-vdW-DF2 missed our pass mark (0.2 eV and 25%, with differences under 50% off and 85% right in sign). Trends between faces are barely tested. No measured case had a halogen, a precursor or a large ligand, or was on Mo or a compound."], "this_network": {"fragments": 79, "steps": {"with a saddle": 119, "with no saddle on their lowest proposed path": 2, "with an estimated top": 2, "dropped, since a fragment of theirs falls apart by itself": 1}, "layers": 18}, "how_steps_are_given": "Each functional's list is the reaction energy and the barrier (electronic, in eV), and log10 of the rate constant per second at 200, 300 and 400 °C. All are for the bare face, and count from reactants that lie apart, so crowding changes them. A rate is the constant times each reactant's coverage, and a landing's is for one site at its dose's pressure. The bonds and the prefactor are rev-vdW-DF2's, and the prefactor goes with the electronic barrier at 300 °C. The lists of fastest steps rank only scissions, chosen transfers and desorption, and not additions or most other reverse steps, which may be faster.", "cycle": {"simulation": "rev-vdW-DF2's at 400 °C", "outcome": "no growth of TiSi2, with solid TiN favoured", "route": "A closed route for one unit of film, which doesn't run at any useful rate. It's pieced together from the commonest steps in any of that simulation's cycles, with a preference for taking up a co-reactant and for ordinary by-products.", "net": {"reaction": "Ti(N(CH3)2)4(g) + Si2Cl6(g) + H2(g) → TiSi2(s) + 4 CH3NCH2(g) + 6 HCl(g)", "electronic energy, and free energy at 200, 300 and 400 °C with each gas at 1 bar, in eV": {"rev-vdW-DF2": [9.29, 3.78, 2.78, 1.78], "r²SCAN+rVV10": [10.17, 4.66, 3.66, 2.66], "optB88-vdW": [9.96, 4.45, 3.45, 2.45], "RPBE": [7.99, 2.49, 1.48, 0.48]}, "agreement": "The functionals agree on the sign at 300 °C, where they differ by up to 2.18 eV, or 77% of its mean size.", "by_other_methods": {"about": "Enthalpy at 298 K, partly from measurement. The gases and the solid's free atoms are in each method, in Gaussians, with rev-vdW-DF2's vibrations. The atoms condense by their elements' measured enthalpies of sublimation (CRC Handbook, 2000), and a compound forms from its elements in rev-vdW-DF2. It has no spin–orbit coupling, whose lowering of a heavy atom would put deposition further downhill. No rate or simulation uses it. Against the tabulated enthalpies of 12 reductions of gaseous halides and oxides by H₂, the mean absolute error was 0.46 eV (20% of the mean size) in ωB97M-V, 0.55 (23%) in ωB97M(2) and 0.35 (15%) in CCSD(T). So ωB97M-V missed our pass mark (0.5 eV and 15%). On the 26 reactions by which the slabs' methods were checked, the mean absolute error was 0.72 eV (21% of the mean size) in ωB97M-V, 0.85 (25%) in ωB97M(2) and 0.32 (9.4%) in CCSD(T). On the 3 that burn ligands, the mean absolute error was 1.68 eV (2.7% of the mean size) in ωB97M-V, 1.68 (2.7%) in ωB97M(2) and 0.32 (2.1%) in CCSD(T) (on the 1 that gave a value). No scored case had Rh or Ir.", "enthalpy_at_25_°C_eV": {"CCSD(T)": 8.32, "ωB97M-V": 8.03, "ωB97M(2)": 8.29}}}, "doses": [{"dose": "Ti(N(CH3)2)4", "sum": "TiSi2(s) + Ti(N(CH3)2)4(g) → 2 TiSi(s) + 4 CH3NCH2(g) + 2 H2(g)", "steps": [{"step": "Ti(N(CH3)2)4(g) → Ti(N(CH3)2)4*", "rev-vdW-DF2": [-1.76, 0.0, 3.7, 3.7, 3.7], "r²SCAN+rVV10": [-2.06, 0.0, 3.7, 3.7, 3.7], "optB88-vdW": [-1.8, 0.0, 3.7, 3.7, 3.7], "RPBE": [0.77, 0.77, -16.4, -14.7, -13.4]}, {"step": "Ti(N(CH3)2)4* → Ti(N(CH3)2)3* + N(CH3)2*", "rev-vdW-DF2": [-1.18, 0.37, 9.0, 9.7, 10.2], "r²SCAN+rVV10": [-1.23, 0.41, 8.5, 9.3, 9.8], "optB88-vdW": [-1.07, 0.35, 9.2, 9.9, 10.3], "RPBE": [-1.08, 0.25, 10.2, 10.7, 11.1], "bonds_at_the_saddle": "Ti–N 3.26 Å", "log10_prefactor": 12.9}, {"step": "Ti(N(CH3)2)3* → Ti(N(CH3)2)2* + N(CH3)2*", "rev-vdW-DF2": [-0.64, 0.15, 11.2, 11.5, 11.7], "r²SCAN+rVV10": [-0.63, 0.2, 10.7, 11.1, 11.3], "optB88-vdW": [-0.58, 0.14, 11.3, 11.6, 11.8], "RPBE": [-0.59, 0.08, 11.9, 12.1, 12.2], "bonds_at_the_saddle": "Ti–N 2.74 Å", "log10_prefactor": 12.8}, {"step": "Ti(N(CH3)2)2* → Ti(N(CH3)2)* + N(CH3)2*", "rev-vdW-DF2": [-0.3, 0.35, 9.6, 10.2, 10.7], "r²SCAN+rVV10": [-0.3, 0.38, 9.3, 10.0, 10.5], "optB88-vdW": [-0.27, 0.34, 9.7, 10.3, 10.8], "RPBE": [-0.38, 0.04, 12.9, 12.9, 13.0], "bonds_at_the_saddle": "Ti–N 2.90 Å", "log10_prefactor": 13.3}, {"step": "Ti(N(CH3)2)* → Ti(CH3NCH2)* + H*", "rev-vdW-DF2": [0.18, 0.99, 3.2, 4.8, 5.9], "r²SCAN+rVV10": [0.11, 1.05, 2.6, 4.3, 5.5], "optB88-vdW": [0.24, 1.05, 2.6, 4.3, 5.5], "RPBE": [0.33, 1.19, 1.1, 3.1, 4.5], "bonds_at_the_saddle": "C–H 1.79 Å", "log10_prefactor": 13.5}, {"step": "Ti(CH3NCH2)* → Ti* + CH3NCH2*", "rev-vdW-DF2": [0.4, 1.19, -0.5, 1.7, 3.2], "r²SCAN+rVV10": [0.37, 1.26, -1.2, 1.1, 2.8], "optB88-vdW": [0.44, 1.19, -0.5, 1.7, 3.2], "RPBE": [0.78, 1.58, -4.7, -1.7, 0.3], "bonds_at_the_saddle": "Ti–N 2.53 Å", "log10_prefactor": 12.2}, {"step": "N(CH3)2* → CH3NCH2* + H*", "times": "3", "rev-vdW-DF2": [0.35, 1.37, -0.1, 2.2, 3.8], "r²SCAN+rVV10": [0.28, 1.45, -0.9, 1.5, 3.2], "optB88-vdW": [0.37, 1.43, -0.6, 1.8, 3.4], "RPBE": [0.43, 1.5, -1.4, 1.1, 2.9], "bonds_at_the_saddle": "C–H 1.55 Å", "log10_prefactor": 14.3}, {"step": "CH3NCH2* → CH3NCH2(g)", "times": "4", "rev-vdW-DF2": [1.69, 1.69, 0.9, 3.8, 5.9], "r²SCAN+rVV10": [1.88, 1.88, -1.1, 2.2, 4.5], "optB88-vdW": [1.67, 1.67, 1.1, 4.0, 6.1], "RPBE": [0.7, 0.7, 11.4, 12.5, 13.1], "log10_prefactor": 18.7}, {"step": "2 H* → H2*", "times": "2", "note": "Its top is the highest of several saddles.", "rev-vdW-DF2": [0.77, 0.95, 3.6, 5.5, 6.8], "r²SCAN+rVV10": [0.99, 1.16, 1.5, 3.7, 5.3], "optB88-vdW": [0.72, 0.92, 4.0, 5.9, 7.1], "RPBE": [0.57, 0.84, 4.9, 6.5, 7.7], "bonds_at_the_saddle": "H–H 0.77 Å", "log10_prefactor": 13.9}, {"step": "H2* → H2(g)", "times": "2", "rev-vdW-DF2": [0.05, 0.05, 11.1, 11.0, 11.0], "r²SCAN+rVV10": [0.04, 0.04, 11.2, 11.1, 11.0], "optB88-vdW": [0.06, 0.06, 11.0, 10.9, 10.9], "RPBE": [-0.01, 0.0, 11.7, 11.5, 11.4], "log10_prefactor": 11.5}, {"step": "Ti* → Ti(s)", "reaction_energy_eV": {"rev-vdW-DF2": 0.47, "r²SCAN+rVV10": 0.6, "optB88-vdW": 0.43, "RPBE": 0.49}}, {"step": "TiSi2(s) → TiSi(s) + Si*", "reaction_energy_eV": {"rev-vdW-DF2": 0.1, "r²SCAN+rVV10": 0.0, "optB88-vdW": -0.03, "RPBE": 0.07}}, {"step": "Ti(s) + Si* → TiSi(s)", "reaction_energy_eV": {"rev-vdW-DF2": -1.53, "r²SCAN+rVV10": -1.63, "optB88-vdW": -1.45, "RPBE": -1.49}}]}, {"dose": "Si2Cl6", "sum": "2 TiSi(s) + Si2Cl6(g) → 2 TiSi2(s) + 6 Cl*", "steps": [{"step": "Si2Cl6(g) → Si2Cl6*", "rev-vdW-DF2": [-0.48, 0.0, 4.7, 4.4, 4.0], "r²SCAN+rVV10": [-0.49, 0.0, 4.7, 4.5, 4.1], "optB88-vdW": [-0.64, 0.0, 4.7, 4.7, 4.6], "RPBE": [0.4, 0.4, -4.2, -3.2, -2.5]}, {"step": "Si2Cl6* → SiCl2SiCl3* + Cl*", "rev-vdW-DF2": [-1.21, 0.42, 8.0, 8.8, 9.3], "r²SCAN+rVV10": [-1.3, 0.58, 6.3, 7.4, 8.1], "optB88-vdW": [-1.14, 0.5, 7.2, 8.1, 8.8], "RPBE": [-0.65, 0.9, 3.0, 4.6, 5.8], "bonds_at_the_saddle": "Si–Cl 2.29 Å", "log10_prefactor": 12.5}, {"step": "SiCl2SiCl3* → SiCl3* + SiCl2*", "rev-vdW-DF2": [-0.61, 0.55, 6.9, 7.9, 8.6], "r²SCAN+rVV10": [-0.71, 0.75, 4.9, 6.2, 7.2], "optB88-vdW": [-0.51, 0.65, 5.9, 7.1, 8.0], "RPBE": [-0.48, 0.75, 4.8, 6.2, 7.2], "bonds_at_the_saddle": "Si–Si 2.71 Å", "log10_prefactor": 12.8}, {"step": "SiCl3* → SiCl2* + Cl*", "rev-vdW-DF2": [-0.6, 0.35, 8.8, 9.5, 9.9], "r²SCAN+rVV10": [-0.65, 0.55, 6.8, 7.8, 8.5], "optB88-vdW": [-0.5, 0.42, 8.1, 8.8, 9.4], "RPBE": [-0.47, 0.42, 8.1, 8.9, 9.4], "bonds_at_the_saddle": "Cl–Si 2.39 Å", "log10_prefactor": 12.6}, {"step": "SiCl2* → SiCl* + Cl*", "times": "2", "rev-vdW-DF2": [-0.72, 0.4, 8.2, 9.0, 9.5], "r²SCAN+rVV10": [-0.73, 0.6, 6.2, 7.3, 8.0], "optB88-vdW": [-0.6, 0.45, 7.7, 8.5, 9.1], "RPBE": [-0.56, 0.66, 5.4, 6.7, 7.5], "bonds_at_the_saddle": "Si–Cl 2.38 Å", "log10_prefactor": 12.5}, {"step": "SiCl* → Cl* + Si*", "times": "2", "rev-vdW-DF2": [-0.18, 0.71, 5.0, 6.3, 7.2], "r²SCAN+rVV10": [-0.22, 0.82, 3.9, 5.4, 6.4], "optB88-vdW": [-0.23, 4.7, 6.0, 7.0], "RPBE": [0.05, 0.78, 4.3, 5.7, 6.7], "bonds_at_the_saddle": "Si–Cl 2.57 Å", "log10_prefactor": 12.6}, {"step": "TiSi(s) + Si* → TiSi2(s)", "times": "2", "reaction_energy_eV": {"rev-vdW-DF2": -0.1, "r²SCAN+rVV10": 0.0, "optB88-vdW": 0.03, "RPBE": -0.07}}]}, {"dose": "H2", "sum": "3 H2(g) + 6 Cl* → 6 HCl(g)", "steps": [{"step": "H2(g) → H2*", "times": "3", "rev-vdW-DF2": [-0.05, 0.0, 5.8, 5.7, 5.7], "r²SCAN+rVV10": [-0.04, 0.0, 5.8, 5.7, 5.7], "optB88-vdW": [-0.06, 0.0, 5.8, 5.7, 5.7], "RPBE": [0.01, 0.01, 5.8, 5.7, 5.7]}, {"step": "H2* → 2 H*", "times": "3", "note": "Its top is the highest of several saddles.", "rev-vdW-DF2": [-0.77, 0.18, 8.2, 8.5, 8.7], "r²SCAN+rVV10": [-0.99, 0.16, 8.4, 8.7, 8.9], "optB88-vdW": [-0.72, 0.2, 8.0, 8.4, 8.6], "RPBE": [-0.57, 0.27, 7.2, 7.7, 8.1], "bonds_at_the_saddle": "H–H 0.77 Å", "log10_prefactor": 10.1}, {"step": "Cl* + H* → HCl*", "times": "6", "rev-vdW-DF2": [1.66, 1.71, -4.5, -1.3, 0.9], "r²SCAN+rVV10": [1.87, 1.92, -6.7, -3.1, -0.7], "optB88-vdW": [1.63, 1.7, -4.3, -1.2, 1.0], "RPBE": [1.31, 1.49, -2.0, 0.7, 2.6], "bonds_at_the_saddle": "Cl–H 1.43 Å", "log10_prefactor": 13.7}, {"step": "HCl* → HCl(g)", "times": "6", "rev-vdW-DF2": [0.25, 0.25, 11.9, 12.2, 12.4], "r²SCAN+rVV10": [0.24, 0.24, 11.9, 12.2, 12.4], "optB88-vdW": [0.28, 0.28, 11.5, 11.9, 12.2], "RPBE": [0.01, 0.01, 13.0, 13.1, 13.1], "log10_prefactor": 14.4}]}]}, "competing_reactions": {"fastest_steps_of_each_reactant_and_ligand": {"Ti(N(CH3)2)4*": [{"step": "Ti(N(CH3)2)4* → Ti(N(CH3)2)3* + N(CH3)2*", "values": "as above"}, {"step": "Ti(N(CH3)2)4* → Ti(N(CH3)2)4(g)", "rev-vdW-DF2": [1.76, 1.76, 6.2, 9.2, 11.3], "r²SCAN+rVV10": [2.06, 2.06, 3.0, 6.6, 9.0], "optB88-vdW": [1.8, 1.8, 5.8, 8.8, 10.9], "RPBE": [-0.77, 0.0, 13.0, 13.1, 13.1], "log10_prefactor": 24.7}, {"step": "Ti(N(CH3)2)4* → Ti(CH3NCH2)(N(CH3)2)3* + H*", "rev-vdW-DF2": [-0.66, 1.01, 4.1, 5.7, 6.8], "r²SCAN+rVV10": [-0.81, 1.1, 3.0, 4.8, 6.1], "optB88-vdW": [-0.6, 1.06, 3.5, 5.2, 6.4], "RPBE": [-0.4, 1.12, 2.9, 4.7, 6.0], "bonds_at_the_saddle": "C–H 1.75 Å", "log10_prefactor": 14.5}], "Si2Cl6*": [{"step": "Si2Cl6* → Si2Cl6(g)", "rev-vdW-DF2": [0.48, 0.48, 12.6, 13.1, 13.1], "r²SCAN+rVV10": [0.49, 0.49, 12.5, 13.1, 13.1], "optB88-vdW": [0.64, 0.64, 10.9, 11.9, 12.5], "RPBE": [-0.4, 0.0, 13.0, 13.1, 13.1], "log10_prefactor": 17.3}, {"step": "Si2Cl6* → SiCl2SiCl3* + Cl*", "values": "as above"}, {"step": "Si2Cl6* → 2 SiCl3*", "note": "Its top isn't a converged saddle, but is held where a learned potential's was. In DFT further bonds parted beyond its top.", "rev-vdW-DF2": [-1.22, 4.3, 5.6, 6.6], "r²SCAN+rVV10": [-1.37, 0.84, 3.2, 4.7, 5.8], "optB88-vdW": [-1.15, 0.82, 3.5, 5.0, 6.0], "RPBE": [-0.66, 1.35, -2.2, 0.3, 2.0], "log10_prefactor": 12.2}], "H2*": [{"step": "H2* → H2(g)", "values": "as above"}, {"step": "H2* → 2 H*", "values": "as above"}], "N(CH3)2*": [{"step": "N(CH3)2* → CH3NCH2* + H*", "values": "as above"}]}, "the_precursor_alone": {"about": "One dose and purge of the precursor on the clean face at 400 °C, in rev-vdW-DF2's simulation.", "gases_given_off_less_taken_up_per_nm2": {"H2(g)": 3.7, "Ti(N(CH3)2)4(g)": -0.31, "CH3NCH2(g)": 0.014}, "left_on_each_nm2": {"Si*": 3.8, "C*": 2.5, "N*": 1.2}, "one_of_its_routes": "TiSi2(s) + Ti(N(CH3)2)4(g) → 2 TiSi(s) + 12 H2(g) + 8 C* + 4 N*", "steps": [{"step": "Ti(N(CH3)2)4(g) → Ti(N(CH3)2)4*", "values": "as above"}, {"step": "Ti(N(CH3)2)4* → Ti(N(CH3)2)3* + N(CH3)2*", "values": "as above"}, {"step": "Ti(N(CH3)2)3* → Ti(N(CH3)2)2* + N(CH3)2*", "values": "as above"}, {"step": "Ti(N(CH3)2)2* → Ti(N(CH3)2)* + N(CH3)2*", "values": "as above"}, {"step": "Ti(N(CH3)2)* → Ti(CH3NCH2)* + H*", "values": "as above"}, {"step": "Ti(CH3NCH2)* → Ti* + CH3NCH2*", "values": "as above"}, {"step": "N(CH3)2* → CH3NCH2* + H*", "times": "3", "values": "as above"}, {"step": "CH3NCH2* → CH3NCH* + H*", "times": "4", "rev-vdW-DF2": [-0.12, 0.59, 8.3, 9.2, 9.8], "r²SCAN+rVV10": [-0.13, 0.67, 7.5, 8.5, 9.2], "optB88-vdW": [-0.13, 0.66, 7.6, 8.5, 9.2], "RPBE": [-0.18, 0.76, 6.5, 7.6, 8.5], "bonds_at_the_saddle": "C–H 1.59 Å", "log10_prefactor": 14.3}, {"step": "CH3NCH* → CH3N* + CH*", "times": "4", "rev-vdW-DF2": [-1.06, 0.67, 6.3, 7.4, 8.2], "r²SCAN+rVV10": [-1.17, 0.75, 5.4, 6.7, 7.6], "optB88-vdW": [-1.07, 0.67, 6.2, 7.3, 8.2], "RPBE": [-0.83, 0.91, 3.7, 5.3, 6.4], "bonds_at_the_saddle": "C–N 2.02 Å", "log10_prefactor": 13.3}, {"step": "CH3N* → CH2N* + H*", "times": "4", "rev-vdW-DF2": [0.24, 0.92, 4.4, 5.8, 6.9], "r²SCAN+rVV10": [0.19, 0.95, 4.0, 5.5, 6.6], "optB88-vdW": [0.31, 0.99, 3.7, 5.2, 6.3], "RPBE": [0.41, 1.07, 2.8, 4.5, 5.7], "bonds_at_the_saddle": "C–H 1.67 Å", "log10_prefactor": 13.9}, {"step": "CH2N* → HCN* + H*", "times": "4", "rev-vdW-DF2": [0.21, 0.83, 5.4, 6.7, 7.7], "r²SCAN+rVV10": [0.2, 0.9, 4.7, 6.2, 7.2], "optB88-vdW": [0.21, 0.86, 5.1, 6.5, 7.4], "RPBE": [0.28, 0.91, 4.6, 6.1, 7.1], "bonds_at_the_saddle": "C–H 1.67 Å", "log10_prefactor": 14.1}, {"step": "HCN* → CH* + N*", "times": "4", "rev-vdW-DF2": [-1.09, 0.76, 5.4, 6.7, 7.7], "r²SCAN+rVV10": [-1.34, 0.71, 5.9, 7.2, 8.1], "optB88-vdW": [-1.13, 0.79, 5.0, 6.4, 7.4], "RPBE": [-1.08, 0.72, 5.8, 7.1, 8.0], "bonds_at_the_saddle": "C–N 1.85 Å", "log10_prefactor": 13.4}, {"step": "CH* → C* + H*", "times": "8", "rev-vdW-DF2": [0.19, 1.5, -1.5, 1.1, 2.9], "r²SCAN+rVV10": [0.19, 1.67, -3.3, -0.5, 1.6], "optB88-vdW": [0.15, 1.51, -1.6, 1.0, 2.8], "RPBE": [0.3, 1.57, -2.3, 0.4, 2.3], "bonds_at_the_saddle": "C–H 1.61 Å", "log10_prefactor": 14.2}, {"step": "2 H* → H2*", "times": "12", "values": "as above"}, {"step": "H2* → H2(g)", "times": "12", "values": "as above"}, {"step": "Ti* → Ti(s)", "values": "as above"}, {"step": "TiSi2(s) → TiSi(s) + Si*", "times": "2", "values": "as above"}, {"step": "1/2 Ti(s) + Si* → 1/2 TiSi2(s)", "times": "2", "reaction_energy_eV": {"rev-vdW-DF2": -0.81, "r²SCAN+rVV10": -0.82, "optB88-vdW": -0.71, "RPBE": -0.78}}]}, "by_thermodynamics": {"about": "Each reactant's most favourable overall reaction by itself or with the film, whatever its rate, among the calculated solids and this network's gases, by rev-vdW-DF2's free energy at 300 °C.", "Ti(N(CH3)2)4": {"reaction": "11/3 TiSi2(s) + Ti(N(CH3)2)4(g) → 22/3 SiC(s) + 2/3 TiC(s) + 4 TiN(s) + 12 H2(g)", "electronic energy, and free energy at 200, 300 and 400 °C with each gas at 1 bar, in eV": {"rev-vdW-DF2": [-8.92, -16.74, -17.83, -18.94], "r²SCAN+rVV10": [-9.59, -17.41, -18.49, -19.6], "optB88-vdW": [-10.24, -18.06, -19.14, -20.25], "RPBE": [-4.33, -12.15, -13.23, -14.34]}, "agreement": "The functionals agree on the sign at 300 °C, where they differ by up to 5.91 eV, or 34% of its mean size."}, "Si2Cl6": {"reaction": "3/2 TiSi2(s) + Si2Cl6(g) → 5 Si(s) + 3/2 TiCl4(g)", "electronic energy, and free energy at 200, 300 and 400 °C with each gas at 1 bar, in eV": {"rev-vdW-DF2": [-0.51, -0.89, -0.96, -1.03], "r²SCAN+rVV10": [-0.49, -0.87, -0.95, -1.02], "optB88-vdW": [-1.12, -1.5, -1.57, -1.64], "RPBE": [-0.65, -1.03, -1.1, -1.17]}, "agreement": "The functionals agree on the sign at 300 °C, where they differ by up to 0.62 eV, or 54% of its mean size."}, "H2": "none"}, "decomposition_in_the_gas": {"method": "Single points in Gaussian bases in our DFT code, on PBE0-D3(BJ) structures, for the single steps that a search with the learned potential OrbMol-v2 found likeliest. Saddles have transition-state theory's rates, and bonds that break without one a ceiling, from rejoining at every collision. The rates are for 10 Pa of the vapour in 100 Pa of N2, and are forward ones alone, so less is lost where the products rejoin. Surfaces, chains and routes of several steps aren't counted, and can be far faster. Against 5 measured rates of silanes' and aluminium alkyls' eliminations at high pressure, the rates were off by a mean factor of 18.1 in ωB97M-V, 19.8 in PBE0-D3(BJ) and 86.0 in r²SCAN-D4. As free-energy barriers, in ωB97M-V, 8 differences between them of over 0.2 eV (0.68 on average) were 29% off, and 100% had the right sign. So ωB97M-V missed our pass mark (tenfold, with differences under 50% off and 85% right in sign). No transition metal's rate was checked, nor the slowing at low pressure. These rates aren't in the simulation.", "Ti(N(CH3)2)4": {"fastest_at_400_°C": "Ti(N(CH3)2)4 → Ti(CH3NCH2)(N(CH3)2)2 + HN(CH3)2", "log10 of the calculated channels' forward rate per second at 200, 300 and 400 °C": {"ωB97M-V": [-4.0, -1.0, 1.2], "PBE0-D3(BJ)": [-3.4, 0.4, 2.3], "r²SCAN-D4": [-4.3, -0.2, 2.1], "ωB97M(2)": [-3.9, -0.7, 1.4], "CCSD(T)": [-4.5, -0.7, 1.4]}}, "Si2Cl6": {"fastest_at_400_°C": "Si2Cl6 → SiCl4 + SiCl2", "log10 of the calculated channels' forward rate per second at 200, 300 and 400 °C": {"ωB97M-V": [-7.2, -3.5, -1.0], "PBE0-D3(BJ)": [-7.7, -3.9, -1.3], "r²SCAN-D4": [-7.7, -4.0, -1.3], "ωB97M(2)": [-8.3, -4.4, -1.7], "CCSD(T)": [-8.8, -4.8, -2.1]}}, "H2": {"fastest_at_400_°C": "H2 → 2 H", "log10 of a ceiling on the calculated channels' forward rate per second at 200, 300 and 400 °C": {"ωB97M-V": [-39.8, -31.6, -25.8], "PBE0-D3(BJ)": [-38.0, -30.1, -24.5], "r²SCAN-D4": [-39.4, -31.3, -25.6], "ωB97M(2)": [-39.8, -31.6, -25.8], "CCSD(T)": [-40.2, -31.9, -26.1]}}}}, "simulated_growth": {"about": "Simulated every 25 °C. Growth is the metal's atoms a nm² in the last cycle, and counts from 0.15. It's unlimited, as in chemical vapour deposition, if it's over 30 or if a dose of the precursor by itself still deposits over a quarter as much after 200 to 1,900 s of it, on the shared steps, which lack any traps or routes that this cycle's add. That deposit may then still be changing, by tenfold or more. What one reactant deposits otherwise is named at about that share, and etching is a net loss of the metal. Such rates assume an endless supply of gas. Self-limited growth needn't be saturated, since the cycle may clear the residues that stop a reactant by itself. A window is where growth is self-limited, the metal's share of the deposit is within 9 at.% of the film's, the precursor doesn't go on depositing with its residues, and no foreign solid is named. One is named only if it's favoured at the end of every dose (in unlimited growth, of the precursor's), among the elements and the incomplete set of compounds, nearly all binary, that were calculated. The face also has to hold over one atom a nm² of each of its foreign elements, even if only in whole ligands, so a solid may be favoured within a window too. Of several, the one that gains most for each of its atoms is named, though another may be more stable. All four functionals put every checked deposition from a halide, a carbonyl or RuO4 too far uphill, by about half of its enthalpy's mean size, so a lack of growth, or etching, may be false even where they agree.", "doubt": "The precursor's carbon has no sink in the model's main runs, so any that stays shuts the face, and limits the growth by assumption. A lack of deposition by the precursor alone, or a window's upper end, is therefore no sign that it's stable. In the other limit, if its carbon can also become graphite with no barrier, which may be too easy, the precursor alone first goes on depositing at 600 °C in rev-vdW-DF2. Only bare C atoms and chains become graphite, so any other fragments can jam the face, and delay that by over 100 K.", "rev-vdW-DF2": {"outcomes": {"50 to 425 °C": "no growth of TiSi2, with solid TiN favoured", "450 to 650 °C": "no growth of TiSi2, with solid TiC favoured"}, "°C": [100, 150, 200, 250, 300, 350, 400], "Ti in a cycle": [0, 0, 0, 0.0054, 0.0074, 0, 0], "Si in a cycle": [0, 0, 0, 0, 0, 0, 0], "Ti from the precursor alone, with no sink for its carbon": [0, 0.018, 0, 0, 0, 0, 0], "Ti from the precursor alone, if its residues can form solids, and its carbon graphite, with no barrier": [0, 0.02, 0.028, 0.0063, 0, 0.0067, 0.021], "C left in broken ligands by its first dose": [12, 13, 5.8, 4.5, 3.3, 2.5, 2.5], "at_400_°C_where_the_cycles_give_no_growth": {"left_on_each_nm2": {"Si*": 3.8, "C*": 2.2, "N*": 1.5}, "most_limiting_step": "Ti(N(CH3)2)4* → Ti(N(CH3)2)3* + N(CH3)2*, in the dose and purge of Ti(N(CH3)2)4. Its barrier on the bare face is 0.37 eV. Made ten times faster both ways, it raises the growth a few cycles later from 0.0039 to 0.011, the most of 4 tried that pile up no residue. Over the last 20 of 200 more cycles the mean growth is 0.011 with that haste, and 0.0039 without."}}, "r²SCAN+rVV10": {"outcomes": {"50 to 525 °C": "no growth of TiSi2, with solid TiN favoured", "550 to 575 °C": "no growth of TiSi2, with solid SiC favoured", "600 to 650 °C": "no growth of TiSi2, with solid TiC favoured"}, "°C": [100, 150, 200, 250, 300, 350, 400], "Ti in a cycle": [0, 0.0079, 0, 0.0062, 0.012, 0.011, 0.014], "Si in a cycle": [0, 0, 0, 0.006, 0, 0.011, 0], "Ti from the precursor alone, with no sink for its carbon": [0, 0.014, 0, 0, 0, 0, 0], "Ti from the precursor alone, if its residues can form solids, and its carbon graphite, with no barrier": [0, 0.014, 0.018, 0.028, 0.028, 0.009, 0.05], "still_changing_in_the_last_cycle": "350 to 375 °C", "C left in broken ligands by its first dose": [11, 11, 10, 5.8, 5.3, 4.0, 2.7], "at_400_°C_where_the_cycles_give_no_growth": {"left_on_each_nm2": {"Si*": 3.8, "N*": 2.2, "C*": 1.5}, "most_limiting_step": "CH3NCH2* → CH3NCH2(g), in the dose and purge of Ti(N(CH3)2)4. Its barrier on the bare face is 1.88 eV. Made ten times faster both ways, it raises the growth a few cycles later from 0.014 to 0.042, the most of 2 tried that pile up no residue. Over the last 20 of 200 more cycles the mean growth is 0.024 with that haste, and 0.0076 without."}}, "optB88-vdW": {"outcomes": {"50 to 450 °C": "no growth of TiSi2, with solid TiN favoured", "475 °C": "no growth of TiSi2, with solid SiC favoured", "500 to 650 °C": "no growth of TiSi2, with solid TiC favoured"}, "°C": [100, 150, 200, 250, 300, 350, 400], "Ti in a cycle": [0, 0, 0, 0.01, 0.011, 0.0071, 0.0067], "Si in a cycle": [0, 0, 0, 0, 0, 0, 0], "Ti from the precursor alone, with no sink for its carbon": [0, 0.028, 0, 0, 0, 0, 0], "Ti from the precursor alone, if its residues can form solids, and its carbon graphite, with no barrier": [0, 0.03, 0.05, 0.07, 0.021, 0.12, 0.084], "still_changing_in_the_last_cycle": "75 °C", "C left in broken ligands by its first dose": [11, 13, 4.9, 4.9, 3.6, 2.5, 2.5], "at_400_°C_where_the_cycles_give_no_growth": {"left_on_each_nm2": {"Si*": 4.0, "C*": 2.5, "N*": 1.3}, "most_limiting_step": "Ti(N(CH3)2)4* → Ti(N(CH3)2)3* + N(CH3)2*, in the dose and purge of Ti(N(CH3)2)4. Its barrier on the bare face is 0.35 eV. Made ten times faster both ways, it raises the growth a few cycles later from 0.0067 to 0.023, the most of 19 tried that pile up no residue. Over the last 20 of 200 more cycles the mean growth is 0.017 with that haste, and 0.0067 without."}}, "RPBE": {"outcomes": {"50 to 650 °C": "no growth of TiSi2"}, "°C": [100, 150, 200, 250, 300, 350, 400], "Ti in a cycle": [0, 0, 0, 0, 0, 0, 0], "Si in a cycle": [0, 0, 0, 0, 0, 0, 0], "Ti from the precursor alone, with no sink for its carbon": [0, 0, 0, 0, 0, 0, 0], "Ti from the precursor alone, if its residues can form solids, and its carbon graphite, with no barrier": [0, 0, 0, 0, 0, 0, 0], "C left in broken ligands by its first dose": [0, 0, 0, 0, 0, 0, 0], "at_400_°C_where_the_cycles_give_no_growth": {"left_on_each_nm2": {"Si*": 3.8}}}, "rev-vdW-DF2, if every adsorbate crowds every other": {"50 to 150 °C": "no growth of TiSi2, with solid TiN favoured", "175 to 200 °C": "no growth of TiSi2, with solid TiC favoured", "225 °C": "no growth of TiSi2, with solid TiN favoured", "250 °C": "no growth of TiSi2, with solid TiC favoured", "275 to 650 °C": "no growth of TiSi2"}, "rev-vdW-DF2, if a metal atom can join or leave the film with one halogen, as at a kink": {"50 to 425 °C": "no growth of TiSi2, with solid TiN favoured", "450 to 650 °C": "no growth of TiSi2, with solid TiC favoured"}}, "one_simulated_cycle": {"about": "Cycle 100 of rev-vdW-DF2's simulation at 400 °C, on each nm². Only the largest amounts are given.", "doses": [{"dose": "Ti(N(CH3)2)4", "gases_given_off_less_taken_up": {"H2(g)": 0.017, "CH3NCH2(g)": 0.012}, "left_after_its_purge": {"Si*": 3.8, "C*": 2.2, "N*": 1.5}, "change_in_solids": {}}, {"dose": "Si2Cl6", "gases_given_off_less_taken_up": {}, "left_after_its_purge": {"Si*": 3.8, "C*": 2.2, "N*": 1.5}, "change_in_solids": {}}, {"dose": "H2", "gases_given_off_less_taken_up": {"H2(g)": -0.011}, "left_after_its_purge": {"Si*": 3.8, "C*": 2.2, "N*": 1.5}, "change_in_solids": {}}]}, "simulated_window_up_to_400_°C": {"rev-vdW-DF2": "none", "r²SCAN+rVV10": "none", "optB88-vdW": "none", "RPBE": "none", "agreement": "No functional has one.", "rev-vdW-DF2, if every adsorbate crowds every other": "none", "rev-vdW-DF2, if a metal atom can join or leave the film with one halogen, as at a kink": "none"}}